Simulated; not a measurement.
{"formula": "Th5GeSb4", "space_group": "I4/m", "property": "Bader charges", "method": {"name": "r²SCAN+rVV10, with Bader's analysis of the density", "program": "our DFT code", "known_error": "In our tests on over 100 crystals, our DFT code's and VASP's mean charges of an element differed by 0.01 e in the median, and by about 0.3 e at most, in perchlorates, where our DFT code's match a calculation with all the electrons."}, "notes": ["A Bader charge is not an oxidation state: in a salt it's usually smaller, and in an alloy it also counts how the atoms share the space.", "Our own script averages the atoms' charges, and gives any maximum of the density on a bond between two like atoms of a non-metal or metalloid to those atoms.", "Electrons between the atoms, as in an electride, count as an atom's unless the density has a maximum there.", "The values leave out spin–orbit coupling."], "values": {"mean_charges_e": {"Th": 1.72, "Ge": -1.95, "Sb": -1.66}, "mean_basin_volumes_Å3": {"Th": 25.5, "Ge": 33.0, "Sb": 38.0}}, "structure": {"cell": {"a": 9.957, "c": 6.302}, "sites": [["Th", "2a", 0, 0, 0], ["Th", "8h", 0.2152, 0.4024, 0], ["Ge", "2b", 0, 0, 0.5], ["Sb", "8h", 0.0941, 0.6965, 0]], "relaxed_in": "r²SCAN+rVV10", "starting_structure": "a calculated one from the Alexandria database"}, "ground_state": {"method": "r²SCAN+rVV10", "program": "our DFT code", "energy_above_hull_meV_per_atom": 9, "magnetic_order": "none"}, "run_times": {"this_property": ["Our DFT code, r²SCAN+rVV10 single point with Bader charges (10 atoms, 320 k-points): 23 s on 16 vCPUs (Intel Xeon)."]}}